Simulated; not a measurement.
{"material": "amorphous SiO₂/largely crystalline HfO₂ with an oxide layer of 75% Pr and 25% P", "family": "dipole layers between amorphous silica and largely crystalline hafnia", "design": {"dopant": "Pr", "codopant": "P", "share": 25}, "added_cations_1e14_per_cm2": {"P": 1.81, "Pr": 5.44}, "method": "Learned potentials made this structure. NEP89 quenched the two films, and PET-MAD relaxed them, and then, with every mass set to 25 u, melted the middle of the stack at 5000 K, held it at 3200 K for 4.5 ps, cooled it to 1400 K in 9 ps and then to 100 K, and relaxed it. r²SCAN in our DFT code at 500 eV (PAW, Γ point, dipole correction) then relaxed it for up to 12 steps, towards 0.12 eV/Å. Atoms tagged 0 stayed where the potentials put them, and those tagged 2 moved as one body. The undoped stacks' and crystalline oxides' values were calculated beforehand in our DFT code, with the same PAW files. A threshold shift is the vacuum step of a blank, which is the same stack with a layer of HfO₂, less this stack's. The learned potential is poor for open 4f shells, so it melted La in place of Pr, and only the DFT relaxation tells the two apart. There Pr is trivalent, with its 4f electrons held in the core, so their levels are left out of the gap. In trials with P alone, no chain of bonds joined the silica to the hafnia in 3 of 16 cells. The shift of such a cell is that of two separate faces with the oxide between them, and not of a bonded gate stack.", "check_against_measurements": "This method missed its check: for six elements, differences between mean shifts were 0.32 V off, where 0.25 was allowed and predicting no change gives 0.44. That supports a large change's direction, and not its size. The other quantities are unchecked. No measured shift was compared for P. No measured shift was compared for Pr.", "limits": "There is no silicon channel, gate metal or fixed charge, and the layer was put at the interface by hand. The potentials have no explicit long-range electrostatics. PET-MAD's energies favour large dipoles more than r²SCAN's do, so it probably exaggerates differences between layers. The slab's free faces can set its gap. The melt's height is fixed by an assumed volume for each oxide, which the added thickness mostly repeats.", "note": "This is one small glass. Its step scatters from glass to glass by 0.6 to 1.2 V, depending on the layer, so only the mean of many is a prediction. A state's shares are as our DFT code divides it among the atoms, and another division would give other shares.", "caution": "Some of these results are doubtful; see the notes after them.", "zero_of_the_shifts": "The blank only adds HfO₂ to HfO₂, which should shift nothing, yet its vacuum step lies 0.26 ± 0.05 V from that of the stack with no layer, for an unknown cause. So the zero of these shifts is unsure by about that much, and those from the blank were mostly more negative than the measured ones.", "threshold_shift_of_all_cells_V": {"mean": -0.484, "standard_error": 0.085, "cells": 127, "mean_from_the_stack_with_no_layer": -0.223}, "r2SCAN": {"vacuum_step_hafnia_less_silica_eV": -1.5, "slab_gap_eV": 3.94, "highest_filled_state_shares": {"Si": 0.02, "O": 0.95, "Hf": 0.0, "Pr": 0.02, "P": 0.0}, "lowest_empty_state_shares": {"Si": 0.0, "O": 0.4, "Hf": 0.6, "Pr": 0.01, "P": 0.0}, "threshold_shift_V": 0.127, "largest_force_left_eV_per_angstrom": 0.719, "dopants": {"P": {"effective_coordination_number": 3.89, "oxygen_bond_angstrom": 1.533, "share_of_its_oxygens_on_Si": 0.12, "share_of_its_oxygens_on_Hf": 0.5}, "Pr": {"effective_coordination_number": 5.75, "oxygen_bond_angstrom": 2.463, "share_of_its_oxygens_on_Si": 0.45, "share_of_its_oxygens_on_Hf": 0.59}}, "Si_O_Si_bridges": 41, "oxygens_on_one_Si": 14, "O_O_bonds": 0}, "structure_from_the_learned_potentials": {"cell_angstrom": [10.5, 10.5, 29.0], "elements": "Si Si Si O Si O Si O O O O Si Si Si Si O O Si O Si Si O O Si O Si O O Si O O Si O Si O Si Si O Si Si Si O O O O O O O O Si O O O O Si O O O O O O O O O O O O O O O O O O Hf Hf O O O O O O O O O Hf O O O O O O O O Hf O O O Hf O Hf O O Hf O Hf Hf Hf O O O Hf O O Hf Hf O O Hf O O Hf Hf O O O Hf Hf O O Hf Hf O Hf O O O O Hf Hf O O Hf O O O Pr Pr Pr P O Pr Pr O Pr O O O O O O O P O O O O", "tags": "1011110001110111010111011010011010000100011100000101010010010000010101112111121121112221222121112212112211222222221122221121211112112121121212211111111111111111111111", "positions_angstrom": [[3.327, 5.978, 13.47], [4.583, 10.281, 5.941], [9.247, 8.682, 11.868], [1.063, 1.316, 11.186], [6.59, 9.895, 12.827], [8.452, 3.761, 9.885], [7.96, 3.932, 8.326], [3.571, 0.845, 5.183], [2.392, 4.998, 7.445], [3.854, 1.838, 11.364], [5.798, 6.807, 9.493], [8.159, 7.575, 16.959], [2.43, 1.911, 5.7], [2.617, 0.797, 11.045], [4.38, 3.035, 10.314], [2.865, 0.523, 9.482], [4.439, 0.126, 7.544], [2.12, 5.01, 10.75], [9.932, 1.533, 7.199], [9.352, 4.849, 10.714], [9.903, 1.067, 11.132], [7.448, 4.679, 14.348], [4.771, 2.489, 8.722], [3.583, 9.041, 13.006], [5.587, 3.842, 11.008], [3.667, 1.329, 8.345], [2.745, 6.221, 9.809], [2.744, 3.464, 5.272], [8.448, 7.494, 6.498], [9.376, 1.909, 15.723], [2.81, 9.932, 11.895], [3.612, 7.319, 6.228], [2.468, 5.176, 12.318], [7.721, 10.218, 5.759], [0.664, 5.128, 5.579], [2.115, 6.365, 8.276], [6.062, 6.389, 7.966], [9.189, 0.962, 9.624], [2.249, 4.91, 5.82], [8.604, 1.15, 8.053], [9.87, 1.815, 5.595], [2.924, 3.758, 10.127], [9.815, 8.444, 10.332], [8.818, 6.201, 9.929], [9.361, 3.34, 5.258], [0.924, 1.578, 5.13], [7.606, 2.42, 7.868], [9.434, 7.773, 7.776], [8.337, 8.736, 5.457], [9.811, 7.284, 9.224], [4.711, 6.505, 7.106], [6.599, 0.718, 11.925], [7.852, 10.403, 7.372], [9.679, 10.223, 12.033], [9.651, 4.77, 6.002], [9.295, 4.494, 7.574], [0.612, 6.47, 8.816], [6.132, 10.405, 5.414], [3.072, 6.178, 5.172], [8.595, 4.993, 12.14], [4.128, 8.732, 5.642], [7.008, 7.414, 7.192], [8.808, 6.131, 5.667], [6.715, 4.896, 7.956], [2.352, 7.602, 7.238], [6.891, 10.328, 14.352], [8.712, 0.802, 5.016], [3.0, 5.355, 14.921], [2.51, 1.845, 7.327], [9.34, 2.261, 12.094], [9.696, 7.483, 12.834], [0.476, 4.708, 10.767], [8.668, 1.666, 23.911], [2.988, 7.161, 19.845], [8.47, 9.979, 19.132], [4.564, 1.502, 17.842], [1.186, 6.782, 19.267], [8.637, 3.417, 21.956], [10.185, 4.935, 20.421], [4.096, 4.08, 17.324], [0.983, 8.652, 23.984], [2.607, 9.198, 19.613], [10.495, 5.015, 14.863], [6.824, 6.782, 17.532], [4.792, 5.154, 22.44], [8.671, 8.658, 23.92], [8.635, 10.405, 21.964], [6.562, 3.362, 19.023], [5.912, 3.408, 22.144], [3.422, 1.659, 23.923], [8.64, 6.916, 21.955], [10.216, 3.561, 18.432], [0.667, 6.91, 22.155], [3.601, 2.381, 16.321], [4.479, 9.296, 17.461], [2.502, 7.71, 16.797], [3.423, 8.649, 23.911], [7.381, 6.907, 23.537], [1.858, 1.672, 19.214], [10.047, 5.162, 22.442], [7.574, 8.696, 12.078], [10.126, 8.871, 20.309], [7.376, 3.412, 23.537], [3.388, 6.888, 21.963], [6.266, 6.805, 19.485], [1.088, 10.44, 19.902], [10.048, 8.657, 22.454], [3.382, 10.411, 21.966], [3.383, 3.398, 21.957], [3.421, 5.145, 23.917], [10.048, 1.66, 22.449], [0.981, 1.66, 23.979], [0.978, 5.16, 23.975], [7.379, 10.409, 23.545], [4.592, 3.435, 19.249], [7.892, 5.479, 19.687], [0.66, 3.41, 22.158], [2.132, 10.406, 23.554], [6.232, 8.655, 23.968], [0.661, 10.407, 22.171], [8.418, 3.462, 19.671], [9.009, 5.954, 14.06], [6.226, 5.158, 23.966], [10.448, 10.423, 18.282], [8.668, 5.166, 23.907], [10.4, 1.796, 17.383], [4.625, 10.401, 19.27], [4.82, 7.45, 15.798], [2.613, 4.465, 19.405], [2.131, 6.902, 23.547], [9.6, 6.839, 19.703], [4.938, 8.409, 20.27], [4.791, 1.659, 22.446], [4.943, 5.337, 20.254], [6.229, 1.665, 23.97], [8.489, 1.599, 18.318], [6.549, 10.476, 19.057], [4.799, 8.653, 22.444], [1.119, 3.399, 19.99], [5.907, 10.409, 22.16], [4.582, 1.674, 20.342], [2.132, 3.406, 23.545], [5.913, 6.904, 22.146], [8.132, 9.203, 17.248], [8.222, 7.199, 15.393], [5.63, 5.229, 15.677], [7.042, 2.779, 12.666], [6.316, 6.407, 11.522], [3.996, 7.919, 16.974], [2.457, 0.508, 16.42], [6.869, 0.925, 16.422], [0.385, 2.686, 14.128], [7.825, 8.097, 19.684], [1.502, 5.448, 16.813], [0.872, 0.231, 14.418], [5.181, 8.972, 12.692], [9.485, 6.928, 17.704], [10.099, 1.748, 20.423], [2.803, 1.765, 14.364], [2.997, 7.551, 13.131], [1.47, 3.014, 16.429], [2.282, 0.377, 14.905], [4.286, 6.916, 18.246], [4.931, 5.772, 13.257], [3.301, 9.78, 14.44], [5.415, 2.578, 15.391]]}, "structure_after_r2SCAN": {"cell_angstrom": [10.5, 10.5, 29.0], "elements": "Si Si Si O Si O Si O O O O Si Si Si Si O O Si O Si Si O O Si O Si O O Si O O Si O Si O Si Si O Si Si Si O O O O O O O O Si O O O O Si O O O O O O O O O O O O O O O O O O Hf Hf O O O O O O O O O Hf O O O O O O O O Hf O O O Hf O Hf O O Hf O Hf Hf Hf O O O Hf O O Hf Hf O O Hf O O Hf Hf O O O Hf Hf O O Hf Hf O Hf O O O O Hf Hf O O Hf O O O Pr Pr Pr P O Pr Pr O Pr O O O O O O O P O O O O", "tags": "1011110001110111010111011010011010000100011100000101010010010000010101112111121121112221222121112212112211222222221122221121211112112121121212211111111111111111111111", "positions_angstrom": [[3.568, 5.95, 13.285], [4.583, 10.281, 5.941], [9.341, 8.775, 11.74], [1.119, 1.417, 11.244], [6.684, 10.024, 12.711], [8.498, 3.793, 9.857], [7.96, 3.932, 8.326], [3.571, 0.845, 5.183], [2.392, 4.998, 7.445], [3.889, 1.839, 11.327], [5.801, 6.844, 9.472], [8.592, 7.788, 16.478], [2.43, 1.911, 5.7], [2.65, 0.819, 11.018], [4.424, 3.039, 10.293], [2.823, 0.536, 9.456], [4.439, 0.126, 7.544], [2.166, 4.995, 10.712], [9.932, 1.533, 7.199], [9.383, 4.879, 10.67], [9.929, 1.152, 11.112], [7.74, 4.831, 14.382], [4.771, 2.489, 8.722], [3.671, 9.03, 12.859], [5.634, 3.826, 10.972], [3.667, 1.329, 8.345], [2.752, 6.228, 9.797], [2.744, 3.464, 5.272], [8.448, 7.494, 6.498], [9.567, 2.188, 15.288], [2.83, 9.912, 11.794], [3.612, 7.319, 6.228], [2.586, 5.096, 12.272], [7.721, 10.218, 5.759], [0.664, 5.128, 5.579], [2.115, 6.365, 8.276], [6.062, 6.389, 7.966], [9.221, 0.998, 9.618], [2.249, 4.91, 5.82], [8.604, 1.15, 8.053], [9.87, 1.815, 5.595], [2.95, 3.746, 10.08], [9.849, 8.604, 10.184], [8.865, 6.271, 9.938], [9.361, 3.34, 5.258], [0.924, 1.578, 5.13], [7.606, 2.42, 7.868], [9.434, 7.773, 7.776], [8.337, 8.736, 5.457], [9.858, 7.338, 9.21], [4.711, 6.505, 7.106], [6.699, 0.837, 11.817], [7.852, 10.403, 7.372], [9.794, 10.294, 12.014], [9.651, 4.77, 6.002], [9.295, 4.494, 7.574], [0.615, 6.454, 8.82], [6.132, 10.405, 5.414], [3.072, 6.178, 5.172], [8.571, 5.044, 12.059], [4.128, 8.732, 5.642], [7.008, 7.414, 7.192], [8.808, 6.131, 5.667], [6.715, 4.896, 7.956], [2.352, 7.602, 7.238], [7.034, 10.398, 14.224], [8.712, 0.802, 5.016], [3.31, 5.379, 14.763], [2.51, 1.845, 7.327], [9.402, 2.364, 12.052], [9.843, 7.483, 12.52], [0.509, 4.702, 10.807], [9.227, 1.731, 23.344], [3.393, 7.029, 19.283], [8.987, 10.106, 18.709], [5.11, 1.551, 17.293], [1.56, 6.849, 18.699], [9.197, 3.482, 21.39], [10.652, 4.989, 19.862], [4.5, 4.075, 16.974], [1.543, 8.717, 23.418], [3.075, 9.158, 19.149], [10.803, 5.072, 14.516], [7.244, 7.01, 17.034], [5.352, 5.219, 21.874], [9.231, 8.724, 23.354], [9.194, 10.47, 21.398], [7.072, 3.459, 18.394], [6.472, 3.473, 21.578], [3.982, 1.724, 23.356], [9.2, 6.981, 21.388], [10.737, 3.625, 17.88], [1.227, 6.976, 21.588], [4.009, 2.462, 15.869], [4.861, 9.368, 17.009], [2.86, 7.767, 16.481], [3.983, 8.714, 23.344], [7.941, 6.972, 22.97], [2.586, 1.748, 18.914], [10.607, 5.228, 21.875], [7.676, 8.808, 11.974], [10.644, 8.945, 19.773], [7.936, 3.477, 22.97], [3.948, 6.953, 21.396], [6.741, 6.941, 18.985], [1.647, 10.494, 19.353], [10.607, 8.722, 21.887], [3.942, 10.476, 21.399], [3.943, 3.464, 21.39], [3.981, 5.21, 23.35], [10.608, 1.725, 21.882], [1.541, 1.725, 23.412], [1.538, 5.225, 23.408], [7.939, 10.474, 22.978], [5.156, 3.486, 18.797], [8.362, 5.568, 19.126], [1.22, 3.475, 21.592], [2.692, 10.471, 22.987], [6.792, 8.72, 23.402], [1.221, 10.472, 21.604], [8.962, 3.57, 19.112], [9.235, 5.991, 13.849], [6.786, 5.224, 23.399], [10.952, 10.55, 17.792], [9.228, 5.232, 23.341], [10.792, 1.836, 16.739], [5.099, 10.433, 18.788], [5.092, 7.611, 15.264], [3.028, 4.771, 19.017], [2.691, 6.967, 22.981], [10.044, 6.923, 19.175], [5.487, 8.5, 19.735], [5.351, 1.724, 21.88], [5.475, 5.389, 19.717], [6.789, 1.73, 23.403], [8.989, 1.686, 17.902], [7.026, 10.545, 18.531], [5.359, 8.718, 21.877], [1.646, 3.45, 19.437], [6.467, 10.474, 21.593], [5.216, 1.726, 19.816], [2.691, 3.471, 22.979], [6.473, 6.969, 21.579], [8.662, 9.39, 16.82], [8.598, 7.525, 14.905], [5.866, 5.404, 15.481], [6.996, 2.922, 12.71], [6.549, 6.616, 11.464], [4.354, 8.008, 16.518], [2.897, 0.626, 16.231], [7.274, 1.093, 16.181], [0.716, 2.836, 13.684], [8.32, 8.202, 19.19], [1.654, 5.558, 16.42], [0.979, 0.487, 14.668], [5.269, 9.104, 12.576], [9.898, 7.012, 17.153], [10.671, 1.842, 19.872], [3.038, 1.636, 13.998], [3.208, 7.498, 12.883], [1.865, 3.076, 15.958], [2.476, 0.419, 14.792], [4.773, 6.944, 17.715], [5.162, 5.732, 13.051], [3.186, 9.644, 14.296], [5.702, 2.756, 14.797]]}, "notes_on_the_results": {"known_limit": "Where our DFT code holds a lanthanide's 4f shell in the core, it uses pslibrary's PAW files with an added f projector. That projector was set by agreement with VASP, so a repeat in VASP isn't wholly independent. "}, "run_times": ["melt and quench of 2 cells with the learned potential PET-MAD, 64 runs (166 atoms): 2,110 to 5,185 s each on 4 vCPUs (AMD EPYC, Intel Xeon).", "r²SCAN relaxation in our DFT code, 127 runs (166 atoms): 153 to 1,042 s each on 16 vCPUs (AMD EPYC, Intel Xeon).", "HSE06 single point in our DFT code, 4 runs (166 atoms): 473 to 722 s each on 16 vCPUs (AMD EPYC)."]}